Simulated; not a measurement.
{"formula": "HfO2", "space_group": "P2_1/c", "property": "a dopant's or impurity's charge states, levels and formation energy", "of": {"defect": "C on Hf's site"}, "series": ["Guests on Hf's site in HfO2 (P2_1/c)", "C on Hf's site in different crystals"], "results": {"r²SCAN": {"method": {"name": "r²SCAN supercell at one k-point, searched from several starting structures in PBEsol, corrected for its size, and set against HSE06's band edges, with the energies of the states that are stable or nearly so from a larger supercell of 144 atoms", "program": "VASP 6.6.1 for the supercells and the alignment of the band edges, and our DFT code for the host's permittivities, gap in HSE06 and competing phases, with our own scripts for the search, the relaxations and the size correction", "known_error": "As it's run here, against 16 measured levels of s and p elements on a site (12 in Si or Ge), this method was 0.09 eV off on average, or 7% of the gap (34% at worst), where guessing mid-gap is 31% off. That passed our mark. It gave no value for 2 more. The tests of the method as it's run here weren't blind: the calculation, and our rules for which values count, were refined after results on those cases had been seen, though nothing was fitted to them. Localised holes have come out as much as 0.8 eV too deep, which for Zn in Ga₂O₃ was 108% of the measured depth. Formation energies were checked only for 8 interstitial 3d metals in Si, and were 0.43 eV (16%) from measured ones on average, and mostly too low.", "formation_energies": "They are VASP's, all lowered by 0.40 eV, which is our DFT code's difference from it on single points at a charge of 0, each with its own elements. That is because VASP's PAW files here are lighter. At a charge of −4 the shifted energy still lies about 0.30 eV below our DFT code's. The codes' difference can change with the guest's valence and bonds, so at another charge most of that shift may not apply."}, "values": {"host_band_gap_in_HSE06_eV": 5.68, "stable_charges": null, "transition_levels": [{"charges": "+2/+1", "above_valence_band_eV": null, "below_conduction_band_eV": null}, {"charges": "+1/0", "rests_on": "the carrier's orbital in the distorted cell without it, which avoids self-interaction", "above_valence_band_eV": 1.01, "below_conduction_band_eV": 4.68, "kind": "hole localised at the defect"}, {"charges": "0/-2", "above_valence_band_eV": 4.15, "below_conduction_band_eV": 1.54}, {"charges": "-2/-4", "above_valence_band_eV": 4.79, "below_conduction_band_eV": 0.9}], "formation_energy_with_fermi_level_at_valence_band_top_eV": {"+2": null, "+1": 1.19, "0": 2.19, "-1": 6.44, "-2": 10.49, "-3": 15.34, "-4": 20.07}, "formation_energy_with_fermi_level_in_mid_gap_eV": 2.19, "growth_for_these_energies": {"favours_the_defect": "most", "chemical_potentials_from_elements_at_0_K_eV": {"C": -1.89, "Hf": -9.21}, "in_equilibrium_with": ["solid CO₂ from the Materials Project"]}, "unpaired_electrons": {"+2": 0, "+1": 1, "0": 0, "-2": 0, "-4": 0}, "capture_of_a_carrier": {"charge_before": -2, "captures": "hole", "zero_phonon_line_eV": 4.06, "relaxation_energy_eV": 2.78, "mean_phonon_energy_meV": null, "huang_rhys_factor": null, "classical_barrier_to_nonradiative_capture_eV": null, "emission_peak_if_radiative_eV": 1.28, "emission_width_at_300_K_eV": null}}, "bader_charges": {"method": "Bader's partition of r²SCAN's density in our DFT code, on VASP's structures and spins, in units of e. They are usually much smaller than formal charges.", "by_the_cell's_charge": {"+3": {"guest": 2.36, "atom_that_it_replaces": 2.73, "nearest_neighbours": [{"element": "O", "count": 3, "mean_charge": -1.29, "in_the_perfect_crystal": -1.34}]}, "0": {"guest": 2.35, "atom_that_it_replaces": 2.73, "nearest_neighbours": [{"element": "O", "count": 3, "mean_charge": -1.3, "in_the_perfect_crystal": -1.34}]}, "−2": {"guest": 1.21, "atom_that_it_replaces": 2.73, "nearest_neighbours": [{"element": "O", "count": 2, "mean_charge": -1.3, "in_the_perfect_crystal": -1.34}]}, "−4": {"guest": 0.12, "atom_that_it_replaces": 2.73, "nearest_neighbours": [{"element": "O", "count": 2, "mean_charge": -1.22, "in_the_perfect_crystal": -1.34}]}}}, "second_code": {"method": "Our DFT code repeated the stable states in r²SCAN as single points on VASP's structures and spins, with its own PAW files and its own energies of the elements. It then searched each for a lower electronic state, with the spin free and the atoms held. The structures, the band edges, any change in a larger supercell and any hydrogen-like estimate are taken from the first calculation, so those aren't checked. For a localised carrier only the closed shell at its structure was repeated, since its energy is taken from that.", "levels_above_valence_band": {"(+1/0)": {"VASP_eV": 1.01, "dft_eV": 1.0, "difference_as_percent_of_the_gap": -0.1}, "(0/−2)": {"VASP_eV": 4.15, "dft_eV": 4.25, "difference_as_percent_of_the_gap": 1.7}, "(−2/−4)": {"VASP_eV": 4.79, "dft_eV": 4.84, "difference_as_percent_of_the_gap": 0.9}}, "formation_energy_from_the_elements_in_mid_gap": {"VASP_eV": 9.91, "dft_eV": 9.52, "difference_as_percent": -4.0}, "search_by_charge": {"+3": "It found no state more than 0.05 eV lower.", "0": "It found no state more than 0.05 eV lower.", "−2": "It found no state more than 0.05 eV lower.", "−4": "It found no state more than 0.05 eV lower."}}, "g0w0": {"method": "Our DFT code ran G₀W₀ from r²SCAN, without spin–orbit coupling, on the host's own cell, with a k-mesh of 3×3×3, and on the defect's closed shells, with the supercell's 72 sites and one k-point. A closed shell's quasiparticle gives the level with the atoms held, and our own code corrects that for the cell's size, taking its charge as a point. VASP's energy of the relaxation that follows is added where an electron leaves, and subtracted where one arrives. A level that takes several electrons at once is the mean of its steps. These levels weren't converged in the cell's size or checked against measurements, and a d or f level can depend strongly on the functional from which G₀W₀ starts.", "host's_gap_eV": 6.11, "levels": {"(0/−2)": {"r²SCAN's_level_as_percent_of_HSE06's_gap": 73, "G₀W₀'s_level_above_its_valence_band_eV": 4.46, "as_percent_of_its_gap": 73, "steps": [{"from_charge": 0, "to_charge": -1, "G₀W₀'s_level_with_the_atoms_held_eV": 6.28, "r²SCAN's_relaxation_energy_eV": 1.46, "change_in_a_larger_supercell_eV": -0.01}, {"from_charge": -2, "to_charge": -1, "G₀W₀'s_level_with_the_atoms_held_eV": 1.35, "r²SCAN's_relaxation_energy_eV": 2.78, "change_in_a_larger_supercell_eV": -0.01}]}, "(−2/−4)": {"r²SCAN's_level_as_percent_of_HSE06's_gap": 84, "G₀W₀'s_level_above_its_valence_band_eV": 5.19, "as_percent_of_its_gap": 85, "steps": [{"from_charge": -2, "to_charge": -3, "G₀W₀'s_level_with_the_atoms_held_eV": 6.43, "r²SCAN's_relaxation_energy_eV": 1.02}, {"from_charge": -4, "to_charge": -3, "G₀W₀'s_level_with_the_atoms_held_eV": 3.82, "r²SCAN's_relaxation_energy_eV": 1.18, "change_in_a_larger_supercell_eV": -0.04}]}}}}, "HSE06": {"method": {"name": "HSE06 supercell at one k-point, with the atoms relaxed from where r²SCAN left them after a search in PBEsol, and corrected for its size, with r²SCAN's changes of energy in a larger supercell of 144 atoms", "program": "Our DFT code, after the semilocal runs in VASP 6.6.1, with our own scripts for the search, the relaxations and the size correction", "known_error": "As it's run here, against 18 measured levels of s and p elements on a site (13 in Si or Ge), this method was 0.08 eV off on average, or 9% of the gap (36% at worst), and mostly too high, where guessing mid-gap is 32% off. That passed our mark. The tests of the method as it's run here weren't blind: the calculation, and our rules for which values count, were refined after results on those cases had been seen, though nothing was fitted to them. It usually binds a localised hole less deeply than the study in r²SCAN does."}, "values": {"host_band_gap_eV": 5.72, "stable_charges": null, "transition_levels": [{"charges": "+2/+1", "above_valence_band_eV": null, "below_conduction_band_eV": null}, {"charges": "+1/0", "above_valence_band_eV": 0.74, "below_conduction_band_eV": 4.98}, {"charges": "0/-2", "above_valence_band_eV": 4.42, "below_conduction_band_eV": 1.3}, {"charges": "-2/-4", "above_valence_band_eV": 5.03, "below_conduction_band_eV": 0.7}]}}, "DD-RSH-CAM": {"method": {"name": "DD-RSH-CAM supercell at one k-point, with the atoms relaxed from where r²SCAN left them after a search in PBEsol, and corrected for its size, with r²SCAN's changes of energy in a larger supercell of 144 atoms", "program": "Our DFT code, after the semilocal runs in VASP 6.6.1, with our own scripts for the search, the relaxations and the size correction", "known_error": "As it's run here, against 16 measured levels of s and p elements on a site (13 in Si or Ge), this method was 0.10 eV off on average, or 10% of the gap (42% at worst), and mostly too high, where guessing mid-gap is 31% off. That passed our mark. It gave no value for 2 more. The tests of the method as it's run here weren't blind: the calculation, and our rules for which values count, were refined after results on those cases had been seen, though nothing was fitted to them. Localised holes have come out over 1 eV too deep, which for Li in MgO is over 150% of the measured depth."}, "values": {"host_band_gap_eV": 6.84, "stable_charges": null, "transition_levels": [{"charges": "+1/0", "above_valence_band_eV": 1.61, "below_conduction_band_eV": 5.24}, {"charges": "0/-2", "above_valence_band_eV": 5.22, "below_conduction_band_eV": 1.62}, {"charges": "-2/-4", "above_valence_band_eV": 5.84, "below_conduction_band_eV": 1.01}]}}}, "agreement": "This defect has no settled list of stable charges in r²SCAN, HSE06 or DD-RSH-CAM, so the functionals aren't compared on those, or on whether it has donor or acceptor levels. Of the levels that can be compared, (+1/0) differs most: r²SCAN, HSE06 and DD-RSH-CAM put it 18%, 13% and 24% of the way up their gaps, and differ by 11% of the gap. Levels that aren't settled in r²SCAN and HSE06 are left out of this comparison, and may differ more. These results aren't independent: the hybrids start from r²SCAN's structures and spins, or from each other's, and try no other charge, and r²SCAN takes HSE06's band edges.", "formation_energy_from_the_elements_in_mid_gap": {"about": "The guest comes from its element at 0 K, and any atom that it replaces returns to its own, so no compound limits their chemical potentials. The Fermi level is in the middle of HSE06's gap, and each method has its own lowest charge there. The elements have r²SCAN's structures and magnetic orders in each method, but for weak moments and moves worth under 0.05 eV, and any change that r²SCAN found in a larger supercell is added in each. Unless it's noted otherwise, the r²SCAN and rev-vdW-DF2 values are VASP's, shifted by our DFT code's difference from it on single points in r²SCAN. The HSE06 value comes from the same code and supercells as its levels, with no dispersion forces. The rev-vdW-DF2 value comes from single points in VASP on r²SCAN's structures and spins, at each charge within 0.5 eV of the lowest in r²SCAN. HSE06's and rev-vdW-DF2's formation energies haven't been checked against measurements. HSE06's value rests on elemental Hf, and a hybrid is poorly suited to a metal with partly filled d bands. The shift of VASP's values is 0.40 eV downwards.", "r²SCAN": {"program": "VASP, shifted towards our DFT code", "charge": 0, "energy_eV": 9.52}, "HSE06": {"program": "our DFT code", "charge": 0, "energy_eV": 9.06, "by_charge_with_fermi_level_at_valence_band_top_eV": {"+1": 8.32, "0": 9.06, "−2": 17.91, "−4": 27.97}}, "rev-vdW-DF2": {"program": "VASP, shifted towards our DFT code", "charge": 0, "energy_eV": 9.04}, "agreement": {"on_the_sign": "they agree", "spread_eV": 0.48, "spread_as_percent_of_the_mean_size": 5}}, "explaining_quantities": {"about": "These are for the first supercell, and the charges that came out stable, except those whose energy is only an estimate. Each functional relaxes from the last one's structure, and stops once it's predicted to gain under 8 meV more (16 in r²SCAN, after its first step), so distances may be a few hundredths of an Å off its own minimum, or still the last one's. One k-point can split bonds that should be equal, by as much as 6% for a soft centre in a narrow gap, and so a splitting of that size doesn't show a real distortion. A guest's move off its site may be false too. Orbitals are Kohn–Sham ones at the supercell's one k-point, which misses the band edges, and count from that functional's own valence-band top with no correction for the cell's charge, so they aren't transition levels. The nearest atoms needn't all be bonded.", "host_band_edges_on_r²SCAN's_structure_with_the_mean_potentials_aligned": {"r²SCAN": {"valence_band_top_eV": 0.0, "conduction_band_bottom_eV": 4.55}, "HSE06": {"valence_band_top_eV": -0.7, "conduction_band_bottom_eV": 4.98}}, "host_static_permittivity_in_r²SCAN_principal_values": [14.6, 18.2, 20.1], "r²SCAN": {"moments_and_shares": "within VASP's atomic spheres", "nearest_atoms_of_the_replaced_atom_Å": {"O": [2.04, 2.05, 2.13, 2.14, 2.16, 2.24, 2.25]}, "by_charge": {"+3": {"is_settled": false, "nearest_atoms_Å": {"O": [1.28, 1.29, 1.32, 2.56, 2.66], "Hf": [2.58, 2.96]}, "guest_off_its_site_Å": 1.34, "largest_move_of_a_host_atom_Å": 1.17, "the_cell's_moment_μB": 1, "moment_on_the_guest_μB": 0.0, "highest_filled_orbital": {"eV": -0.14, "percent_on_the_guest": 0}, "lowest_empty_orbital": {"eV": 0.42, "percent_on_the_guest": 0}}, "+1": {"is_settled": false, "nearest_atoms_Å": {"O": [1.28, 1.28, 1.32, 2.56, 3.11], "Hf": [2.57, 2.98]}, "guest_off_its_site_Å": 1.31, "largest_move_of_a_host_atom_Å": 0.38, "percent_of_the_trapped_carrier_on_the_guest": 0}, "0": {"is_settled": false, "nearest_atoms_Å": {"O": [1.28, 1.28, 1.32, 2.55, 3.14], "Hf": [2.57, 2.98]}, "guest_off_its_site_Å": 1.3, "largest_move_of_a_host_atom_Å": 0.37, "the_cell's_moment_μB": 0, "highest_filled_orbital": {"eV": -0.03, "percent_on_the_guest": 0}, "lowest_empty_orbital": {"eV": 4.56, "percent_on_the_guest": 26}}, "-2": {"is_settled": false, "no_atom_moved_in_this_functional": true, "nearest_atoms_Å": {"O": [1.29, 1.31, 2.58, 2.83, 2.84], "Hf": [2.3, 2.89]}, "guest_off_its_site_Å": 1.74, "largest_move_of_a_host_atom_Å": 0.44, "the_cell's_moment_μB": 0, "highest_filled_orbital": {"eV": 0.99, "percent_on_the_guest": 26}, "lowest_empty_orbital": {"eV": 4.31, "percent_on_the_guest": 30}}, "-4": {"is_settled": false, "nearest_atoms_Å": {"O": [1.45, 1.46, 2.65, 2.68, 2.78], "Hf": [2.21, 2.21]}, "guest_off_its_site_Å": 2.27, "largest_move_of_a_host_atom_Å": 0.33, "the_cell's_moment_μB": 0, "highest_filled_orbital": {"eV": 2.81, "percent_on_the_guest": 30}, "lowest_empty_orbital": {"eV": 4.89, "percent_on_the_guest": 0}}}}, "HSE06": {"moments_and_shares": "Hirshfeld's and Voronoi's, in our DFT code", "nearest_atoms_of_the_replaced_atom_Å": {"O": [2.04, 2.05, 2.13, 2.14, 2.16, 2.24, 2.25]}, "by_charge": {"+3": {"is_settled": false, "nearest_atoms_Å": {"O": [1.27, 1.27, 1.29, 2.56, 2.61], "Hf": [2.57, 2.95]}, "guest_off_its_site_Å": 1.35, "largest_move_of_a_host_atom_Å": 1.21, "the_cell's_moment_μB": 1, "moment_on_the_guest_μB": 0.0, "highest_filled_orbital": {"eV": -0.13, "percent_on_the_guest": 0}, "lowest_empty_orbital": {"eV": 2.2, "percent_on_the_guest": 0}}, "+2": {"is_settled": false, "nearest_atoms_Å": {"O": [1.27, 1.27, 1.3, 2.58, 2.71], "Hf": [2.57, 2.97]}, "guest_off_its_site_Å": 1.32, "largest_move_of_a_host_atom_Å": 1.12, "the_cell's_moment_μB": 0, "highest_filled_orbital": {"eV": 0.09, "percent_on_the_guest": 0}, "lowest_empty_orbital": {"eV": 5.45, "percent_on_the_guest": 0}}, "+1": {"is_settled": false, "nearest_atoms_Å": {"O": [1.27, 1.27, 1.31, 2.56, 3.1], "Hf": [2.57, 2.97]}, "guest_off_its_site_Å": 1.3, "largest_move_of_a_host_atom_Å": 0.39, "the_cell's_moment_μB": 1, "moment_on_the_guest_μB": 0.0, "highest_filled_orbital": {"eV": -0.05, "percent_on_the_guest": 0}, "lowest_empty_orbital": {"eV": 2.18, "percent_on_the_guest": 0}}, "0": {"is_settled": false, "nearest_atoms_Å": {"O": [1.27, 1.27, 1.3, 2.56, 3.12], "Hf": [2.57, 2.98]}, "guest_off_its_site_Å": 1.29, "largest_move_of_a_host_atom_Å": 0.38, "the_cell's_moment_μB": 0, "highest_filled_orbital": {"eV": -0.02, "percent_on_the_guest": 0}, "lowest_empty_orbital": {"eV": 5.84, "percent_on_the_guest": 18}}, "-2": {"is_settled": false, "nearest_atoms_Å": {"O": [1.29, 1.3, 2.57, 2.83, 2.84], "Hf": [2.3, 2.89]}, "guest_off_its_site_Å": 1.74, "largest_move_of_a_host_atom_Å": 0.44, "the_cell's_moment_μB": 0, "highest_filled_orbital": {"eV": 1.11, "percent_on_the_guest": 36}, "lowest_empty_orbital": {"eV": 5.57, "percent_on_the_guest": 32}}, "-4": {"is_settled": false, "nearest_atoms_Å": {"O": [1.45, 1.45, 2.66, 2.68, 2.78], "Hf": [2.21, 2.21]}, "guest_off_its_site_Å": 2.27, "largest_move_of_a_host_atom_Å": 0.32, "the_cell's_moment_μB": 0, "highest_filled_orbital": {"eV": 3.19, "percent_on_the_guest": 43}, "lowest_empty_orbital": {"eV": 6.07, "percent_on_the_guest": 0}}}}, "DD-RSH-CAM": {"moments_and_shares": "Hirshfeld's and Voronoi's, in our DFT code", "nearest_atoms_of_the_replaced_atom_Å": {"O": [2.05, 2.05, 2.13, 2.14, 2.15, 2.24, 2.25]}, "by_charge": {"+4": {"is_settled": false, "nearest_atoms_Å": {"O": [1.23, 1.27, 1.32, 2.29, 2.62, 2.66], "Hf": [2.89]}, "guest_off_its_site_Å": 0.71, "largest_move_of_a_host_atom_Å": 1.56, "the_cell's_moment_μB": 0, "highest_filled_orbital": {"eV": -0.08, "percent_on_the_guest": 0}, "lowest_empty_orbital": {"eV": 6.59, "percent_on_the_guest": 3}}, "+3": {"is_settled": false, "nearest_atoms_Å": {"O": [1.26, 1.26, 1.28, 2.56, 2.61], "Hf": [2.57, 2.94]}, "guest_off_its_site_Å": 1.37, "largest_move_of_a_host_atom_Å": 1.26, "the_cell's_moment_μB": 1, "moment_on_the_guest_μB": 0.0, "highest_filled_orbital": {"eV": -0.13, "percent_on_the_guest": 0}, "lowest_empty_orbital": {"eV": 3.9, "percent_on_the_guest": 0}}, "+1": {"is_settled": false, "nearest_atoms_Å": {"O": [1.26, 1.26, 1.29, 2.56, 3.11], "Hf": [2.56, 2.95]}, "guest_off_its_site_Å": 1.32, "largest_move_of_a_host_atom_Å": 0.42, "the_cell's_moment_μB": 1, "moment_on_the_guest_μB": 0.0, "highest_filled_orbital": {"eV": -0.06, "percent_on_the_guest": 0}, "lowest_empty_orbital": {"eV": 3.76, "percent_on_the_guest": 0}}, "0": {"is_settled": false, "nearest_atoms_Å": {"O": [1.26, 1.26, 1.29, 2.55, 3.13], "Hf": [2.56, 2.97]}, "guest_off_its_site_Å": 1.31, "largest_move_of_a_host_atom_Å": 0.41, "the_cell's_moment_μB": 0, "highest_filled_orbital": {"eV": -0.04, "percent_on_the_guest": 0}, "lowest_empty_orbital": {"eV": 7.03, "percent_on_the_guest": 10}}, "-2": {"is_settled": false, "nearest_atoms_Å": {"O": [1.28, 1.28, 2.57, 2.82, 2.85], "Hf": [2.3, 2.88]}, "guest_off_its_site_Å": 1.76, "largest_move_of_a_host_atom_Å": 0.44, "the_cell's_moment_μB": 0, "highest_filled_orbital": {"eV": 1.28, "percent_on_the_guest": 39}, "lowest_empty_orbital": {"eV": 6.78, "percent_on_the_guest": 27}}, "-4": {"is_settled": false, "nearest_atoms_Å": {"O": [1.44, 1.46, 2.65, 2.68, 2.78], "Hf": [2.21, 2.22]}, "guest_off_its_site_Å": 2.28, "largest_move_of_a_host_atom_Å": 0.34, "the_cell's_moment_μB": 0, "highest_filled_orbital": {"eV": 3.52, "percent_on_the_guest": 44}, "lowest_empty_orbital": {"eV": 7.18, "percent_on_the_guest": 0}}}}}, "structure": {"host": {"relaxed_in": "r²SCAN", "relaxed_by": "our DFT code", "cell": {"a": 5.113, "b": 5.182, "c": 5.295, "beta": 99.47}, "sites": [["Hf", "4e", 0.2237, 0.0419, 0.2917], ["O", "4e", 0.052, 0.7423, 0.5215], ["O", "4e", 0.4299, 0.1661, 0.6561]], "starting_structure": "a measured one from the Crystallography Open Database"}, "defect_in_r²SCAN": {"supercell_vectors_Å": [[5.978, -5.182, -5.23], [5.978, 5.182, -5.23], [3.385, 0.0, 10.441]], "the_16_nearest_atoms_from_the_guest_by_charge_Å": {"+3, not settled": [["O", 0.53, -1.16, -0.15], ["O", -0.01, 0.92, -0.9], ["O", -0.33, 0.29, 1.24], ["O", 2.38, 0.69, 0.66], ["Hf", 1.37, -0.94, 1.98], ["O", -1.98, -0.81, -1.59], ["Hf", 1.83, 2.2, -0.76], ["O", -2.91, 0.76, 0.8], ["O", -2.44, 0.43, -1.97], ["Hf", -1.72, 1.76, 2.26], ["O", -2.39, -2.18, 0.86], ["O", 2.77, 0.59, -1.95], ["O", 0.1, -2.38, 2.5], ["O", 2.73, -2.02, 0.88], ["Hf", -0.72, 1.79, -2.99], ["O", 0.38, 0.19, -3.61]], "+1, not settled": [["O", 0.0, 0.91, -0.9], ["O", 0.5, -1.17, -0.14], ["O", -0.31, 0.3, 1.24], ["O", 2.38, 0.69, 0.64], ["Hf", 1.4, -0.92, 1.95], ["Hf", 1.82, 2.22, -0.78], ["O", -2.91, 0.75, 0.82], ["O", -2.37, 0.71, -2.12], ["Hf", -1.7, 1.75, 2.25], ["O", -2.41, -2.13, 0.95], ["O", -2.03, -2.02, -1.86], ["O", 0.1, -2.34, 2.51], ["O", 2.8, 0.59, -1.98], ["O", 2.74, -2.01, 0.83], ["Hf", -0.8, 1.72, -3.0], ["Hf", 1.71, -3.12, -0.82]], "0, not settled": [["O", 0.0, 0.9, -0.91], ["O", 0.52, -1.16, -0.13], ["O", -0.32, 0.31, 1.24], ["O", 2.37, 0.7, 0.63], ["Hf", 1.41, -0.91, 1.95], ["Hf", 1.81, 2.24, -0.77], ["O", -2.92, 0.78, 0.84], ["O", -2.4, 0.72, -2.1], ["O", -2.42, -2.1, 0.95], ["Hf", -1.71, 1.76, 2.26], ["O", -1.92, -2.02, -1.87], ["O", 0.1, -2.31, 2.52], ["O", 2.79, 0.61, -1.97], ["O", 2.75, -2.0, 0.84], ["Hf", -0.83, 1.72, -2.99], ["Hf", 1.73, -3.11, -0.82]], "-2, not settled": [["O", 0.64, -0.09, -1.11], ["O", 0.36, -0.72, 1.03], ["Hf", -1.1, 0.68, 1.9], ["O", -2.5, -0.29, 0.57], ["O", 1.18, 2.55, -0.33], ["O", -1.69, 2.21, 0.59], ["Hf", 2.45, 1.12, -1.04], ["O", 0.68, 1.75, 2.25], ["O", -1.77, -0.37, -2.38], ["Hf", -2.71, 0.98, -1.0], ["O", 1.29, -2.76, -0.25], ["O", 3.04, -0.41, 0.32], ["O", -1.16, 2.15, -2.0], ["Hf", 1.99, -2.07, 1.46], ["Hf", -0.2, 0.64, -3.25], ["O", 1.56, 1.66, -2.85]], "-4, not settled": [["O", 0.04, -0.41, -1.39], ["O", -0.04, -1.09, 0.97], ["Hf", -1.42, 0.3, 1.67], ["Hf", 1.78, 0.69, -1.12], ["O", 0.8, 2.46, -0.58], ["O", 0.23, 1.5, 2.2], ["O", 2.65, -0.81, 0.19], ["O", -2.13, 1.88, 0.43], ["O", -2.85, -0.64, 0.37], ["Hf", 1.49, -2.39, 1.29], ["O", 0.91, -3.05, -0.46], ["O", -1.62, 1.82, -2.14], ["Hf", -0.62, 0.24, -3.33], ["Hf", -3.16, 0.63, -1.15], ["O", 1.11, 1.33, -3.05], ["O", 2.99, 1.76, 0.49]]}}}, "notes": {"on all the methods": ["Charges from +4 to −4 were calculated, in a supercell of 72 atoms whose images lie 9.5 Å apart. There, at one mean-value k-point, away from Γ, VASP relaxed 205 defect structures with PBEsol, and then, with r²SCAN, the best at each charge that the defect held. A relaxation stops, often at its first step in the second functional, once it is predicted to gain under 4 meV more in the first or 8 meV in the second (16 after its first step), and that gain is counted. One that runs out of steps may have up to 50 meV left. The size correction (after Kumagai and Oba) uses a static permittivity of 15 to 20 by axis. Of the structures in PBEsol, 84 began from random distortions, at charges of +3, +2, 0, −1, −2, −3 and −4, and 24 of these came to no usable end. Where PBEsol left other forms near the best there, the lowest few were relaxed in r²SCAN too. Last, 19 in PBEsol began from the best structure of a nearby charge. That stage, with its finds carried to nearby charges, lowered the first supercell's own state by 1.04 eV at −4. Since the first supercell's size can decide between close structures, two more of them, at charges of +3 and −3, were relaxed in r²SCAN in a larger one too. No clearly lower state came of that.", "An electron that might trap itself beside it wasn't sought.", "Only the nearest neighbours are listed, so longer bonds may be left out.", "Every value leaves out spin–orbit coupling, which in r²SCAN hardly changes the host's gap.", "The host was relaxed with its symmetry kept. On a coarser k-mesh that both codes took, VASP's gap with the supercell's PAW files differs from our DFT code's in HSE06 by −0.087 eV (−1.5%), and in DD-RSH-CAM by −0.165 eV (−2.4%). The conduction-band bottom is set by our DFT code's gap, so depths below it from VASP's cells would change by as much against VASP's own.", "DD-RSH-CAM's share of exact exchange comes from the electronic permittivity in r²SCAN, and wasn't made self-consistent. Fitted to the screening in the random-phase approximation on r²SCAN's bands, its inverse range is 1.51 Å⁻¹.", "The search can still miss a lower structure. In 91 settled defects of a random sample, twelve further random starting structures at each charge that they held lowered the least energy at some Fermi level by over 0.1 eV in 11, in r²SCAN's first supercell. The median of those falls was 0.4 eV (17% of the gap), and the largest 1.9 eV. Counting unstable charges too, 27 of 424 states fell by over 0.1 eV. This record's values include no such further random structures.", "To scale any error here, 0.1 eV is 1.8% of this crystal's gap in HSE06. The tests and other runs of ours that the methods' notes cite mostly used earlier builds of the programs."], "on r²SCAN": ["Aligned by the mean electrostatic potential, HSE06's valence-band top lies 0.70 eV below r²SCAN's, and its conduction-band bottom 0.43 eV above r²SCAN's, whose gap is 4.55 eV with the supercell's settings. Unless it is said below, a deep level stays put while those edges move, so its depth changes by that edge's shift.", "With r²SCAN, VASP also relaxed the states that are stable or nearly so in a larger supercell, of 144 atoms whose images lie 12.4 Å apart, and corrected them likewise. That changed their energies by +0.33 eV at +3, +0.18 eV at +2, +0.08 eV at +1 with the hole trapped, +0.08 eV at 0, +0.07 eV at −1, +0.06 eV at −2, +0.06 eV at −3 and +0.01 eV at −4. The results include those changes, while the structures and the relaxation that follows a capture are the first cell's. Any other charge takes the change of the nearest one that was repeated without a trapped carrier. Counting from the valence-band top, the first cell alone gave (+3/+1) unsettled at 0.26 eV; (+1/0) at 1.01 eV; (0/−2) at 4.16 eV; (−2/−4) at 4.81 eV.", "At the level (+1/0) the hole is localised on a pair of O that were 2.46 Å apart. Its energy is taken from the orbital that it empties, in the distorted cell with that orbital filled, since r²SCAN would spread it out, and moves with the valence-band top from r²SCAN to HSE06. The level (0/−2) takes more than one electron at once, but there the charge −1 lies 0.09 eV higher, so near that a negative U isn't shown. The level (−2/−4) takes more than one electron at once, but there the charge −3 lies 0.06 eV higher, so near that a negative U isn't shown.", "At a charge of 0, it has 3 O at 1.28 to 1.32 Å, where Hf had 7 O at 2.04 to 2.25 Å (of which 4 O are now 3.14 to 3.35 Å away), and lies 1.3 Å off the site. At a charge of −2, it has 2 O at 1.30 Å, where Hf had 7 O at 2.04 to 2.25 Å (of which 5 O are now 2.58 to 4.03 Å away), and lies 1.7 Å off the site. At a charge of +3, with one unpaired electron and 81% of the atoms' spin on two O, it has 3 O at 1.28 to 1.32 Å, where Hf had 7 O at 2.04 to 2.25 Å (of which 4 O are now 2.66 to 3.34 Å away), and lies 1.3 Å off the site, and one O atom has moved 1.2 Å off its site, and two O have formed a bond of 1.38 Å. At a charge of −4, it has 2 O at 1.45 Å, where Hf had 7 O at 2.04 to 2.25 Å (of which 5 O are now 2.94 to 4.52 Å away), and lies 2.3 Å off the site. At a charge of +1 the defect has the localised hole. It is shared by two O, which close from 2.46 to 2.22 Å and hold 56% and 25% of its orbital.", "At a charge of +4 it or the atoms near it can rearrange, but the best such structure that was found misses being stable by 0.71 eV where it comes nearest: it has 4 O at 1.25 to 2.35 Å, where Hf had 7 O at 2.04 to 2.25 Å (of which 3 O are now 2.62 to 3.01 Å away), and lies 0.7 Å off the site, and one O atom has moved 1.5 Å towards the defect's site, and two O have formed a bond of 1.46 Å.", "At a charge of −2 the defect can capture a hole from the valence-band top, which frees 4.06 eV. The atoms then move, by 6.3 amu^½ Å in mass-weighted distance, and give 2.78 eV to phonons, so the emission peaks at 1.28 eV. Of that relaxation, 0.30 eV is the correction for the cell's size, mostly for the ions' polarisation beyond it. The motion and its forces are only those within the cell. Any error in HSE06's gap passes into these energies. So this capture's relaxation probably includes a step from one well to another, which one pair of parabolas doesn't describe, and no phonon energy, Huang–Rhys factor, barrier or width is given. This capture is at the level (−1/−2), 4.06 eV above the valence-band top and 1.63 eV below the conduction-band bottom. That isn't among the levels above, since the state at a charge of −1 misses being stable by 0.09 eV where it comes nearest. In that state, with one unpaired electron and 64% of the atoms' spin on one C, it has 3 O at 1.37 to 1.41 Å, where Hf had 7 O at 2.04 to 2.25 Å (of which 4 O are now 3.00 to 3.16 Å away), and lies 1.0 Å off the site. With the atoms held, the captured hole's level lies near its band as the supercell's own run has that, which needn't be at the edge from which these energies count. So it may be mixed with that band's states, which would weaken the forces, and the phonons' energy, the Huang–Rhys factor and any emission's width aren't settled. The hole is taken from its band's edge, though by this method it first traps itself in this crystal, by 0.40 eV, which would lower the zero-phonon line by as much. In our tests of an earlier version of this method in GaN, emission peaks were 0.15 to 0.9 eV too low, or 4 to 26% of its gap.", "The closed shell at a charge of +2 came out unstable beside a stable open one, from whose structure it may not have been started. So a lower form or spin of it may have been missed, and its energy and levels aren't settled. At a charge of +3, some of the holes are in a bond between the host's own O atoms. In r²SCAN the lowest such bond that we found in the perfect crystal, calculated likewise, has its own level (+2/0) 0.30 eV above the valence-band top. The defect's state in r²SCAN lies 0.33 eV higher than it would with such holes in such bonds far away, so they are taken as the host's, and that method counts no charge from +3 up. By this method a hole also traps itself in the perfect crystal, by 0.40 eV, so no more than the rest of its depth binds it to the defect. Whether a charge more positive than +2 is stable isn't known, since that turns on an energy that this method can't give.", "These numbers aren't settled, and are only for information. The charges that came out stable are +3, +1, 0, −2 and −4. With the Fermi level at the valence-band top, the formation energy came out at 1.63 eV at a charge of +4, 0.92 eV at +3 and 1.26 eV at +2. Counted from the valence-band top, the runs put the level (+3/+1) at 0.13 eV.", "O₂ is taken as no richer than at 1000 K and 1 bar, and all else is at 0 K. With the Fermi level less than 0.67 eV below the conduction-band bottom its energy is below zero, so it would form until it had pushed the Fermi level back.", "The size correction reaches 2.3 eV in the first supercell, so the energy at a charge of −4 is less sure. Its structure at a charge of +2 isn't described here, and may differ by bonds that are broken or made. HSE06 often makes so wide a gap too narrow, by a few tenths of an eV or, in the widest, by over 2 eV, so levels may lie further from one edge or both than is given, and one just inside the true gap may be missed. The edges' error also passes into the formation energies of charged states, and of those with a shallow or localised carrier.", "The chemical potentials rest on energies at 0 K in r²SCAN, by our DFT code, of the elements, the host and any competing phases, each relaxed within its symmetry and searched for lower magnetic states in small cells. Those phases were picked from lists of known and predicted crystals by earlier calculations and learned potentials' estimates, so one may have been missed. Unmeasured cells that seem to be only the host with a little of the guest weren't counted.", "The formation energy depends only on the difference between the two chemical potentials, and other pairs may give the same.", "The potentials depend on a compound that is made of molecules, and is counted as a solid at 0 K. If it's a gas in a real growth, the defect's cost could differ by an eV or more.", "Between the charges +3 and 0 this C's Bader charge changes by only 0.01 e, so the carriers that make that difference probably lie mostly on the host's atoms.", "At a charge of −4 it has moved so far that it is really an interstitial beside a vacancy."], "on HSE06": ["Our DFT code then relaxed the perfect cell and ten of the defect's structures in HSE06, on the same lattice. The perfect cell's atoms hardly moved. The valence-band top and the gap of 5.72 eV are HSE06's by our DFT code for the crystal's own cell, whose atoms were relaxed likewise, but on a k-mesh and with its symmetry kept. That widened the gap by 0.04 eV.", "The study in r²SCAN has these doubts. The closed shell at a charge of +2 came out unstable beside a stable open one, from whose structure it may not have been started. So a lower form or spin of it may have been missed, and its energy and levels aren't settled. At a charge of +3, some of the holes are in a bond between the host's own O atoms. In r²SCAN the lowest such bond that we found in the perfect crystal, calculated likewise, has its own level (+2/0) 0.30 eV above the valence-band top. The defect's state in r²SCAN lies 0.33 eV higher than it would with such holes in such bonds far away, so they are taken as the host's, and that method counts no charge from +3 up. By this method a hole also traps itself in the perfect crystal, by 0.40 eV, so no more than the rest of its depth binds it to the defect. Whether a charge more positive than +2 is stable isn't known, since that turns on an energy that this method can't give. The hybrid started only from its structures, so a level beside a charge of +2 isn't settled here either.", "At a charge of +3, some of the holes are in a bond between the host's own O atoms. In HSE06 the lowest such bond that we found in the perfect crystal, calculated likewise, has its own level (+2/0) 0.48 eV above the valence-band top. The defect's state in HSE06 lies only 0.05 eV lower than it would with such holes in such bonds far away, so that method counts no charge from +3 up. Whether a charge more positive than +2 is stable isn't known.", "At each structure's end our DFT code searched for a lower electronic state, with the net spin free. The atoms were held in that search, so it can miss a state that is lower only once they have moved. For the states that count it found none more than 0.03 eV lower.", "With r²SCAN, VASP also relaxed the states that are stable or nearly so in a larger supercell, of 144 atoms whose images lie 12.4 Å apart, and corrected them likewise. That changed their energies by +0.33 eV at +3, +0.18 eV at +2, +0.08 eV at +1, +0.08 eV at 0, +0.07 eV at −1, +0.06 eV at −2, +0.06 eV at −3 and +0.01 eV at −4. HSE06 wasn't run in that cell, and its energies at those charges are given the same changes. Any other charge takes the change of the nearest one that was repeated without a trapped carrier. Where its own hole is spread and not trapped, that state takes the change of the one without it.", "As the Fermi level rises through the gap, the defect's charge seems to go from +3 to +2, then +1, then 0, then −2, then −4. (+3/+2) isn't settled, and came out 0.46 eV above the valence-band top and 5.26 eV below the conduction-band bottom. (+2/+1) isn't settled, and came out 0.55 eV above the valence-band top and 5.17 eV below the conduction-band bottom. (+1/0) lies 0.74 eV above the valence-band top and 4.98 eV below the conduction-band bottom. (0/−2) lies 4.42 eV above the valence-band top and 1.30 eV below the conduction-band bottom. It takes more than one electron at once (negative U), and there the charge −1 lies 0.18 eV higher. (−2/−4) lies 5.03 eV above the valence-band top and 0.70 eV below the conduction-band bottom. It takes more than one electron at once (negative U), and there the charge −3 lies 0.14 eV higher.", "Counting from the valence-band top, the study from r²SCAN's energies, in HSE06's gap of 5.68 eV on r²SCAN's structure, has (+3/+1) unsettled at 0.13 eV; (+1/0) at 1.01 eV; (0/−2) at 4.15 eV; (−2/−4) at 4.79 eV. That study's energy at a charge of +1 isn't plain r²SCAN's, whose self-interaction tends to spread a carrier. The trapped hole's energy is taken from its orbital, as calculated in the same structure without that carrier. Not all of that study's levels are settled.", "At a charge of 0, it has 3 O at 1.27 to 1.30 Å, where Hf had 7 O at 2.04 to 2.24 Å (of which 4 O are now 3.12 to 3.33 Å away), and lies 1.3 Å off the site. At a charge of +1, with one unpaired electron and 91% of the atoms' spin on two O, it has 3 O at 1.27 to 1.31 Å, where Hf had 7 O at 2.04 to 2.24 Å (of which 4 O are now 3.10 to 3.40 Å away), and lies 1.3 Å off the site. At a charge of +2, it has 3 O at 1.27 to 1.30 Å, where Hf had 7 O at 2.04 to 2.24 Å (of which 4 O are now 2.71 to 3.33 Å away), and lies 1.3 Å off the site, and one O atom has moved 1.1 Å off its site, and two O have formed a bond of 1.47 Å. At a charge of −2, it has 2 O at 1.29 Å, where Hf had 7 O at 2.04 to 2.24 Å (of which 5 O are now 2.57 to 4.01 Å away), and lies 1.7 Å off the site. At a charge of +3, with one unpaired electron and 91% of the atoms' spin on two O, it has 3 O at 1.27 to 1.29 Å, where Hf had 7 O at 2.04 to 2.24 Å (of which 4 O are now 2.61 to 3.34 Å away), and lies 1.3 Å off the site, and one O atom has moved 1.2 Å off its site, and two O have formed a bond of 1.32 Å.", "At a charge of +4 it can rearrange, but the best such structure that was found misses being stable by 0.48 eV where it comes nearest: it has 4 O at 1.24 to 2.31 Å, where Hf had 7 O at 2.04 to 2.24 Å (of which 3 O are now 2.61 to 2.98 Å away), and lies 0.7 Å off the site, and one O atom has moved 1.5 Å towards the defect's site, and two O have formed a bond of 1.43 Å.", "The defect's own relaxation in HSE06 gained 0.07 eV at +4, 0.13 eV at +3, 0.05 eV at +2, 0.04 eV at +1, 0.04 eV at 0, 0.02 eV at −1, 0.02 eV at −2, 0.01 eV at −3 and 0.01 eV at −4. With self-interaction taken out, the study in r²SCAN traps a hole 1.01 eV from the valence-band top, at a charge of +1. Methods can differ by half an eV or more on such a carrier, even on one structure.", "The following capture's numbers are only for information, and aren't settled, since one of its two states isn't counted as stable. At a charge of −2 the defect can capture a hole from the valence-band top, which frees 4.24 eV. The atoms then move, by 6.3 amu^½ Å in mass-weighted distance, and give 3.18 eV to phonons, so the emission peaks at 1.07 eV. Of that relaxation, 0.32 eV is the correction for the cell's size, mostly for the ions' polarisation beyond it. The motion and its forces are only those within the cell. Any error in HSE06's gap passes into these energies. So this capture's relaxation probably includes a step from one well to another, which one pair of parabolas doesn't describe, and no phonon energy, Huang–Rhys factor, barrier or width is given. This capture is at the level (−1/−2), 4.24 eV above the valence-band top and 1.48 eV below the conduction-band bottom. That isn't among the levels above, since the state at a charge of −1 misses being stable by 0.18 eV where it comes nearest. In that state, with one unpaired electron and 58% of the atoms' spin on one C, it has 3 O at 1.36 to 1.41 Å, where Hf had 7 O at 2.04 to 2.24 Å (of which 4 O are now 2.99 to 3.15 Å away), and lies 1.0 Å off the site.", "HSE06 often makes so wide a gap too narrow, by a few tenths of an eV or, in the widest, by over 2 eV, so levels may lie further from one edge or both than is given, and one just inside the true gap may be missed.", "The search can miss holes that are trapped on separate anions, and the hybrid was given a further start for them only where its notes say so, on one choice of atoms. So a state with several holes may lie lower than any here, by some tenths of an eV or more, which would move or add levels on the valence band's side.", "At a charge of +2, some of the holes are in a bond between the host's own O atoms. In HSE06 the lowest such bond that we found in the perfect crystal, calculated likewise, has its own level (+2/0) 0.48 eV above the valence-band top.", "This C has no valence electron left to give once the defect's charge is 0, so at +2 the further holes are on the host's atoms."], "on DD-RSH-CAM": ["Our DFT code then relaxed the perfect cell and ten of the defect's structures in DD-RSH-CAM, on the same lattice. The perfect cell's atoms moved by up to 0.02 Å, which gained 0.04 eV, and the defect's structures were given the same moves beforehand. The valence-band top and the gap of 6.84 eV are DD-RSH-CAM's by our DFT code for the crystal's own cell, whose atoms were relaxed likewise, but on a k-mesh and with its symmetry kept. That widened the gap by 0.09 eV. DD-RSH-CAM's share of exact exchange falls from 100% at short range to 22% at long range, which is the inverse of the crystal's electronic permittivity, and is half way between at 0.3 Å. Where a band edge is made of d levels whose shell isn't full, DD-RSH-CAM's gap can be far too wide: by 1 to 3 eV in the monoxides from MnO to NiO (Liu et al., 2020, J. Phys.: Condens. Matter 32, 015502). In our tests it is 0.7 eV too wide in TiO₂, whose shell is empty, and in LiCoO₂, whose cobalt has no moment, it is 6.5 eV where HSE06 gives 4.2.", "The study in r²SCAN has these doubts. The closed shell at a charge of +2 came out unstable beside a stable open one, from whose structure it may not have been started. So a lower form or spin of it may have been missed, and its energy and levels aren't settled. At a charge of +3, some of the holes are in a bond between the host's own O atoms. In r²SCAN the lowest such bond that we found in the perfect crystal, calculated likewise, has its own level (+2/0) 0.30 eV above the valence-band top. The defect's state in r²SCAN lies 0.33 eV higher than it would with such holes in such bonds far away, so they are taken as the host's, and that method counts no charge from +3 up. By this method a hole also traps itself in the perfect crystal, by 0.40 eV, so no more than the rest of its depth binds it to the defect. Whether a charge more positive than +2 is stable isn't known, since that turns on an energy that this method can't give. The hybrid started only from its structures, so a level beside a charge of +2 isn't settled here either.", "At a charge of +3, some of the holes are in a bond between the host's own O atoms. In DD-RSH-CAM the lowest such bond that we found in the perfect crystal, calculated likewise, has its own level (+2/0) 1.22 eV above the valence-band top. The defect's state in DD-RSH-CAM lies about as low as it would with such holes in such bonds far away, so they are taken as the host's, and that method counts no charge from +3 up. Whether a charge more positive than +1 is stable isn't known.", "At each structure's end our DFT code searched for a lower electronic state, with the net spin free. The atoms were held in that search, so it can miss a state that is lower only once they have moved. For the states that count it found none more than 0.03 eV lower.", "With r²SCAN, VASP also relaxed the states that are stable or nearly so in a larger supercell, of 144 atoms whose images lie 12.4 Å apart, and corrected them likewise. That changed their energies by +0.33 eV at +3, +0.18 eV at +2, +0.08 eV at +1, +0.08 eV at 0, +0.07 eV at −1, +0.06 eV at −2, +0.06 eV at −3 and +0.01 eV at −4. DD-RSH-CAM wasn't run in that cell, and its energies at those charges are given the same changes. Any other charge takes the change of the nearest one that was repeated without a trapped carrier. Where its own hole is spread and not trapped, that state takes the change of the one without it.", "As the Fermi level rises through the gap, the defect's charge seems to go from +4 to +3, then +1, then 0, then −2, then −4. (+4/+3) isn't settled, and came out 0.13 eV above the valence-band top and 6.71 eV below the conduction-band bottom. (+3/+1) isn't settled, and came out 1.22 eV above the valence-band top and 5.63 eV below the conduction-band bottom. It takes more than one electron at once (negative U), and there the charge +2 lies 0.10 eV higher. (+1/0) lies 1.61 eV above the valence-band top and 5.24 eV below the conduction-band bottom. (0/−2) lies 5.22 eV above the valence-band top and 1.62 eV below the conduction-band bottom. It takes more than one electron at once (negative U), and there the charge −1 lies 0.21 eV higher. (−2/−4) lies 5.84 eV above the valence-band top and 1.01 eV below the conduction-band bottom. It takes more than one electron at once (negative U), and there the charge −3 lies 0.13 eV higher.", "Counting from the valence-band top, the study from r²SCAN's energies, in HSE06's gap of 5.7 eV, has (+3/+1) unsettled at 0.13 eV; (+1/0) at 1.01 eV; (0/−2) at 4.15 eV; (−2/−4) at 4.79 eV. That puts (+1/0) 4.68 eV, (0/−2) 1.53 eV and (−2/−4) 0.90 eV below HSE06's conduction-band bottom. That study's energy at a charge of +1 isn't plain r²SCAN's, whose self-interaction tends to spread a carrier. The trapped hole's energy is taken from its orbital, as calculated in the same structure without that carrier. Not all of that study's levels are settled.", "At a charge of 0, it has 3 O at 1.26 to 1.29 Å, where Hf had 7 O at 2.04 to 2.25 Å (of which 4 O are now 3.13 to 3.39 Å away), and lies 1.3 Å off the site. At a charge of +1, with one unpaired electron and 75% of the atoms' spin on one O, it has 3 O at 1.26 to 1.29 Å, where Hf had 7 O at 2.04 to 2.25 Å (of which 4 O are now 3.11 to 3.39 Å away), and lies 1.3 Å off the site. At a charge of −2, it has 2 O at 1.28 Å, where Hf had 7 O at 2.04 to 2.25 Å (of which 5 O are now 2.57 to 4.05 Å away), and lies 1.8 Å off the site. At a charge of +3, with one unpaired electron and 94% of the atoms' spin on two O, it has 3 O at 1.27 Å, where Hf had 7 O at 2.04 to 2.25 Å (of which 4 O are now 2.61 to 3.39 Å away), and lies 1.4 Å off the site, and one O atom has moved 1.3 Å off its site, and two O have formed a bond of 1.30 Å. At a charge of +4, it has 4 O at 1.23 to 2.29 Å, where Hf had 7 O at 2.04 to 2.25 Å (of which 3 O are now 2.62 to 3.01 Å away), and lies 0.7 Å off the site, and one O atom has moved 1.6 Å towards the defect's site, and two O have formed a bond of 1.40 Å.", "The defect's own relaxation in DD-RSH-CAM gained 0.15 eV at +4, 0.22 eV at +3, 0.11 eV at +2, 0.10 eV at +1, 0.08 eV at 0, 0.04 eV at −1, 0.04 eV at −2, 0.02 eV at −3 and 0.02 eV at −4. With self-interaction taken out, the study in r²SCAN traps a hole 1.01 eV from the valence-band top, at a charge of +1. Methods can differ by half an eV or more on such a carrier, even on one structure.", "The following capture's numbers are only for information, and aren't settled, since one of its two states isn't counted as stable. At a charge of −2 the defect can capture a hole from the valence-band top, which frees 5.01 eV. The atoms then move, by 6.3 amu^½ Å in mass-weighted distance, and give 3.34 eV to phonons, so the emission peaks at 1.67 eV. Of that relaxation, 0.32 eV is the correction for the cell's size, mostly for the ions' polarisation beyond it. The motion and its forces are only those within the cell. Any error in DD-RSH-CAM's gap passes into these energies. So this capture's relaxation probably includes a step from one well to another, which one pair of parabolas doesn't describe, and no phonon energy, Huang–Rhys factor, barrier or width is given. This capture is at the level (−1/−2), 5.01 eV above the valence-band top and 1.83 eV below the conduction-band bottom. That isn't among the levels above, since the state at a charge of −1 misses being stable by 0.21 eV where it comes nearest. In that state, with one unpaired electron and 59% of the atoms' spin on one C, it has 3 O at 1.36 to 1.39 Å, where Hf had 7 O at 2.04 to 2.25 Å (of which 4 O are now 3.00 to 3.19 Å away), and lies 1.0 Å off the site.", "That near the valence-band top, and at so high a charge, (+4/+3) may not lie in the gap at all, given the error of the correction for the cell's size.", "The search can miss holes that are trapped on separate anions, and the hybrid was given a further start for them only where its notes say so, on one choice of atoms. So a state with several holes may lie lower than any here, by some tenths of an eV or more, which would move or add levels on the valence band's side.", "This C has no valence electron left to give once the defect's charge is 0, so at +4 the further holes are on the host's atoms."]}, "run_times": ["HSE06 single point, with a search for lower states, in our DFT code, 2 runs (72 atoms): 21 to 23 s each on one H200.", "HSE06 relaxation, with a search for lower states, in our DFT code (72 atoms): 16 s on one H100.", "HSE06 band edges of the host in our DFT code (12 atoms): 18 s on 16 vCPUs (AMD EPYC).", "HSE06 relaxation of the host's own cell in our DFT code (12 atoms): 77 s on 8 vCPUs (AMD EPYC).", "HSE06 band edges of the host in our DFT code (12 atoms): 34 s on 8 vCPUs (AMD EPYC).", "HSE06 relaxation, with a search for lower states, in our DFT code, 10 runs (72 atoms): 22 to 39 s each on one H200.", "DD-RSH-CAM single point, with a search for lower states, in our DFT code (72 atoms): 29 s on one H100.", "DD-RSH-CAM relaxation, with a search for lower states, in our DFT code, 11 runs (72 atoms): 31 to 58 s each on one H200.", "DD-RSH-CAM band edges of the host in our DFT code (12 atoms): 44 s on 16 vCPUs (AMD EPYC).", "DD-RSH-CAM relaxation of the host's own cell in our DFT code (12 atoms): 110 s on 8 vCPUs (AMD EPYC).", "DD-RSH-CAM band edges of the host in our DFT code (12 atoms): 155 s on 8 vCPUs (Intel Xeon).", "DD-RSH-CAM single point, with a search for lower states, in our DFT code (72 atoms): 31 s on one H200.", "HSE06 single point of a reference in our DFT code, 2 runs (2 to 4 atoms): 24 to 61 s each on 8 vCPUs (AMD EPYC).", "r²SCAN single point, with a search for lower states, in our DFT code, 6 runs (72 atoms): 40 to 160 s each on 8 vCPUs (AMD EPYC).", "r²SCAN single point of a reference in our DFT code, 2 runs (2 to 4 atoms): 4 to 7 s each on 8 vCPUs (AMD EPYC).", "G₀W₀ of the host in our DFT code (12 atoms): 7 s on 32 vCPUs (AMD EPYC).", "G₀W₀ of a doped supercell in our DFT code, 3 runs (72 atoms): 87 to 103 s each on 16 vCPUs (AMD EPYC)."]}